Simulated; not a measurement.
{"formula": "Li3N", "space_group": "P6/mmm", "property": "relaxed structure and ground state", "method": {"name": "vdW-DF3-opt2", "program": "VASP 6.6.1", "in_general": "The crystal is relaxed with density functional theory in VASP, a plane-wave PAW code, using vdW-DF3-opt2, a nonlocal van der Waals functional, with spin. DFT starts from a learned potential's guess (PET-MAD or PET-OMat) where that lies near the starting structure, and from the starting structure too where the guess goes far. A few collinear magnetic orders are tried wherever a moment survives, and the relaxation keeps the starting symmetry unless such an order lowers it. All this is at 0 K, for perfectly ordered crystals, without zero-point energy, spin–orbit coupling or a Hubbard U. VASP gives the energies, forces and stresses, and our own optimiser moves the atoms and the cell, with the stress corrected for the finite cutoff."}, "structure": {"cell": {"a": 3.612, "c": 3.85}, "sites": [["Li", "1a", 0, 0, 0], ["Li", "2d", "1/3", "2/3", 0.5], ["N", "1b", 0, 0, 0.5]], "relaxed_in": "vdW-DF3-opt2", "starting_structure": "a measured one from the Crystallography Open Database", "before_relaxation": {"space_group": "P6/mmm", "cell": {"a": 3.677, "c": 3.88}, "sites": [["Li", "1a", 0, 0, 0], ["Li", "2d", "1/3", "2/3", 0.5], ["N", "1b", 0, 0, 0.5]]}}, "values": {"volume_Å3_per_atom": 10.87, "density_g_per_cm3": 1.33, "formation_energy_eV_per_atom": -0.487, "band_gap_eV": 1.15, "least_direct_gap_eV": 1.36, "magnetic_order": "none"}, "measured": ["Measured at an unlisted temperature: a = 3.677 Å and c = 3.880 Å (Cabana et al., Inorganic Chemistry, 2004; COD 4311893). The relaxed volume is 4.2% smaller."], "notes_on_the_results": {"notes": ["Relaxed Li₃N: space group P6/mmm, 4 atoms in the primitive cell, 10.87 Å³ per atom, 1.33 g/cm³", "Neighbours: Li1 has 2 N at 1.92 Å (180° apart). Li2 has 3 N at 2.09 Å and 3 Li at 2.09 Å. N has 8 Li (2 at 1.92 and 6 at 2.09 Å) [NLi₈ hexagonal bipyramid].", "Formation energy: −0.487 eV per atom, from bcc Li (space group Im-3m) and N₂ molecules.", "Magnetism: no moments survive from a start with parallel spins.", "Band gap (vdW-DF3-opt2): 1.15 eV, indirect, from A to Γ. The least direct gap is 1.36 eV, at Γ."]}, "run_times": {"this_calculation": ["VASP, vdW-DF3-opt2 single point, 2 runs (4 atoms): 16 s (8×8×8 k-mesh) and 24 s (5×5×5 k-mesh, spin-polarised, light settings) on 16 vCPUs (AMD EPYC).", "The learned potential PET-OMat, finite-difference Hessian to precondition DFT's relaxation, 2 runs (4 atoms): 8 to 16 s each on 4 vCPUs.", "VASP, vdW-DF3-opt2 relaxation, 2 runs (4 atoms): 13 s (5×5×5 k-mesh, 2 steps) and 23 s (8×8×8 k-mesh, 3 steps) on 16 vCPUs (AMD EPYC).", "VASP, vdW-DF3-opt2 single point with band energies (4 atoms, 294 k-points, bands at 163 k-points): 18 s on 16 vCPUs (AMD EPYC).", "Together these used 27 vCPU-minutes."]}}